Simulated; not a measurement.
{"formula": "La2YNi2", "space_group": "Cmmm", "property": "plasma frequency and Fermi velocity", "method": {"name": "r²SCAN", "program": "The DFT code and BoltzTraP2 26.3.1", "known_error": "In our tests on 28 metals, its plasma frequencies missed the measured ones by 13% in the median and were mostly too high, most of all in the magnets Fe and FeSn, at 1.7 and 2.6 times the measured."}, "notes": ["BoltzTraP2 interpolated the bands from 704 irreducible k-points. The sums over the Fermi surface are at 300 K, without spin–orbit coupling. The plasma frequency is Drude's, unscreened. All electrons are taken to have one mean free path λ, which isn't calculated. Correlations that make electrons heavier are left out."], "values": {"plasma_frequency_eV": 3.12, "rms_fermi_velocity_1e5_m_per_s": 3.77, "resistivity_times_mean_free_path_1e-16_ohm_m2": 20.4, "lowest_plasma_frequency_eV": 2.22, "highest_plasma_frequency_eV": 3.64, "resistivity_times_mean_free_path_along_best_axis_1e-16_ohm_m2": 15.8, "resistivity_times_mean_free_path_along_worst_axis_1e-16_ohm_m2": 34.7}, "structure": {"cell": {"a": 4.431, "b": 14.219, "c": 3.966}, "sites": [["La", "4i", 0, 0.1487, 0], ["Y", "2c", 0.5, 0, 0.5], ["Ni", "4j", 0, 0.2969, 0.5]], "relaxed_in": "r²SCAN", "starting_structure": "a calculated one from the Alexandria database"}, "ground_state": {"method": "r²SCAN", "program": "dft", "energy_above_hull_meV_per_atom": 78, "magnetic_order": "none"}, "notes_on_the_results": {"notes": ["The plasma frequency is 3.64 eV along a, 3.31 along c and 2.22 along b, with a root mean square of 3.12. On their own k-mesh, these sums have 0.65 states per eV and atom at the Fermi level.", "The resistivity times λ is 15.8 × 10⁻¹⁶ Ω m² along a, 18.3 along c and 34.7 along b, with a harmonic mean of 20.4."]}, "run_times": {"this_property": ["r²SCAN single point with band energies, 4 runs (5 atoms, 336 k-points): from 14 s (bands at 110 k-points) to 22 s (bands at 320 k-points) on 4 vCPUs (AMD EPYC), summing to 72 s.", "r²SCAN single point with band energies (5 atoms, 336 k-points, bands at 704 k-points): 12 s on 16 vCPUs (AMD EPYC).", "BoltzTraP2, band interpolation and Boltzmann transport, 3 runs (5 atoms, 5 bands): from 3 s (110 irreducible k-points) to 6 s (704 irreducible k-points) on 4 vCPUs (AMD EPYC), summing to 13 s.", "Together these used 8.9 vCPU-minutes."]}}